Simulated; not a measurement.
{"formula": "Sc2ZrInO", "space_group": "P4/mmm", "property": "Bader charges", "method": {"name": "r²SCAN, with Bader's analysis of the density", "program": "our DFT code", "known_error": "In our tests on over 100 crystals, our DFT code's and VASP's mean charges of an element differed by 0.01 e in the median, and by about 0.3 e at most, in perchlorates, where our DFT code's match a calculation with all the electrons."}, "notes": ["A Bader charge is not an oxidation state: in a salt it's usually smaller, and in an alloy it also counts how the atoms share the space.", "Our own script averages the atoms' charges, and gives any maximum of the density on a bond between two like atoms of a non-metal or metalloid to those atoms.", "Electrons between the atoms, as in an electride, count as an atom's unless the density has a maximum there."], "caution": "The crystal's structure or ground state is in some doubt; see the notes after the results.", "values": {"mean_charges_e": {"Sc": 1.33, "Zr": 0.95, "In": -2.03, "O": -1.58}, "mean_basin_volumes_Å3": {"Sc": 12.4, "Zr": 18.3, "In": 33.9, "O": 11.5}}, "structure": {"cell": {"a": 4.368, "c": 4.641}, "sites": [["Sc", "2e", 0, 0.5, 0.5], ["Zr", "1a", 0, 0, 0], ["In", "1c", 0.5, 0.5, 0], ["O", "1b", 0, 0, 0.5]], "relaxed_in": "r²SCAN", "starting_structure": "a calculated one from the Alexandria database"}, "ground_state": {"method": "r²SCAN", "program": "our DFT code", "energy_above_hull_meV_per_atom": 78, "magnetic_order": "ferromagnetic", "kind_of_order_is_decided_in_this_method": false}, "notes_on_the_results": {"notes": ["The remaining notes are on the crystal's structure and ground state.", "DFT often gives a metal weak moments that the real one lacks, so this one's may not be real."]}, "run_times": {"this_property": ["Our DFT code, r²SCAN single point with Bader charges (5 atoms, 1,024 k-points, spin-polarised): 31 s on 4 vCPUs (AMD EPYC)."]}}